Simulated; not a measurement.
{"formula": "PtSnTe", "space_group": "Pca2_1", "property": "point defect", "of": {"defect": "O on Te's site"}, "method": {"name": "r²SCAN supercell at one k-point, searched from several starting structures in PBEsol, corrected for its size, and set against HSE06's band edges", "program": "VASP 6.6.1, with our DFT code for the band edges and the permittivity, and pydefect 0.10.1 for the correction", "known_error": "This sort of defect wasn't checked systematically, but donors' levels deeper than 0.1 eV were 0.4 eV from measured ones on average, and anion vacancies' 0.6 eV; formation energies were 0.5 eV off for Schottky and Frenkel pairs, nearly all in halides, and a like calculation of neutral oxygen vacancies was 0.8 eV off; those tests had no host whose gap r²SCAN closes."}, "notes": ["Charges from +2 to −2 were calculated, in a supercell of 48 atoms whose images lie 11.3 Å apart. There, at one mean-value k-point, away from Γ, VASP relaxed 17 defect structures with PBEsol, and then, with r²SCAN, the best at each charge that the defect held. A relaxation stops, often at its first step in the second functional, once it is predicted to gain under 4 meV more in the first or 8 meV in the second, and that gain is counted. One that runs out of steps may have up to 50 meV left. The size correction (after Kumagai and Oba) uses a static permittivity of 29 to 30 by axis, from our DFT code's perturbation theory with r²SCAN. That functional gives this crystal a direct gap of only 0.25 eV, so the permittivity is a rough one, from a coarse k-mesh that avoids the points of high symmetry.", "O₂ is taken as no richer than at 1000 K and 1 bar, and all else is at 0 K.", "An electron that might trap itself beside it wasn't sought. Only the nearest neighbours are listed, so longer bonds may be left out."], "caution": "Some of these results are doubtful; see the notes after them.", "structure": {"cell": {"a": 6.542, "b": 6.567, "c": 6.528}, "sites": [["Pt", "4a", 0.0043, 0.2452, 0], ["Sn", "4a", 0.1286, 0.1189, 0.37], ["Te", "4a", 0.1247, 0.6287, 0.1229]], "relaxed_in": "r²SCAN", "starting_structure": "a calculated one from the Materials Cloud three-dimensional crystals database, as copied in the data set Massive Atomic Diversity"}, "values": {"host_band_gap_eV": 0.17, "stable_charges": [0], "transition_levels": [], "formation_energy_with_fermi_level_at_valence_band_top_eV": {"0": 2.62}, "formation_energy_with_fermi_level_in_mid_gap_eV": 2.62, "growth_for_these_energies": {"favours_the_defect": "most", "chemical_potentials_from_elements_at_0_K_eV": {"O": -2.36, "Te": -0.48}, "in_equilibrium_with": ["solid PtSn from the Materials Project", "solid SnO₂ from the Materials Project", "solid Pt₂Te₃ from the Materials Project"]}}, "ground_state": {"method": "r²SCAN", "program": "our DFT code", "energy_above_hull_meV_per_atom": 0, "magnetic_order": "none"}, "notes_on_the_results": {"notes": ["Aligned by the mean electrostatic potential, HSE06's valence-band top lies 0.15 eV below r²SCAN's, and its conduction-band bottom 0.05 eV below r²SCAN's, whose gap is 0.06 eV with the supercell's settings. Spin–orbit coupling is left out, and may narrow that gap by up to a few tenths of an eV. Unless it is said below, a deep level stays put while those edges move, so its depth changes by that edge's shift.", "The defect is neutral at every Fermi level, with no level in the gap.", "At a charge of 0, it has 1 Sn at 2.09 Å and 2 Pt at 2.49 to 2.58 Å, where Te had 3 Pt at 2.73 to 2.76 Å and 1 Sn at 2.87 Å (of which 1 Pt is now 3.69 Å away), and lies 0.9 Å off the site.", "Another form of this crystal is 4 meV per atom lower, so this one may be unstable to a distortion that this supercell can't hold.", "The remaining notes are on the crystal's structure and ground state.", "Without spin–orbit coupling, a narrow gap in r²SCAN of a compound of Sb, Te, Hg or Tl can be too wide as well as too narrow."]}, "run_times": {"this_property": ["Our DFT code, r²SCAN single point (12 atoms, 36 k-points): 12 s on 4 vCPUs (AMD EPYC).", "Our DFT code, HSE06 single point with band energies, 3 runs (12 atoms, 54 k-points): from 5.0 min (bands at 6 k-points) to 7.9 min (bands at 9 k-points) on 16 vCPUs (Intel Xeon), summing to 20 min.", "Our DFT code, HSE06 single point (12 atoms, 54 k-points): 2.0 min on 16 vCPUs (Intel Xeon).", "Our DFT code, r²SCAN single point with band energies (12 atoms, 5×5×5 k-mesh, bands at 4 k-points): 37 s on 4 vCPUs (Intel Xeon).", "Our DFT code, r²SCAN DFPT permittivity and Born charges with their ground state (12 atoms, 36 k-points): 6.2 min on 16 vCPUs (Intel Xeon).", "Our DFT code, r²SCAN DFPT Γ-point phonons with their ground state (12 atoms, 36 k-points): 28 min on 16 vCPUs (Intel Xeon).", "pydefect, finite-size charge corrections, 14 runs: 2 to 3 s each on 4 vCPUs, summing to 30 s.", "Its runs, timed or not, include those on the perfect crystal, and any on an element, but not those behind its hull of competing phases."]}}